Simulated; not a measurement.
{"formula": "Rb2LiVBr6", "space_group": "C2/m", "property": "relaxed structure and formation energy", "method": {"name": "r²SCAN+U+rVV10 (U = 1 eV on V)", "program": "dft", "known_error": "On oxides and halides with a U in our tests, it missed measured formation enthalpies by 0.03 eV per atom and volumes by 2% on average. Its competing phases and elements may have used any of our builds. Put on one zero, their energies agreed within 0.13 meV per atom in nine of ten, but about one magnetic run in fifty ended in another state."}, "notes": ["A learned potential took the relaxation's first steps, and DFT finished it. No distortion of lower symmetry was looked for, except any that an order of spins or orbitals brings, so the crystal may be unstable against one.", "The hull is built from a list of measured and predicted phases of these elements, in the same method. Most of those were relaxed by a learned potential and then loosely by DFT, which in a few left the potential's cell as it was.", "The energies of the metals with a U, and of O₂, F₂ and Cl₂, each have a shift that is fitted to measured formation enthalpies.", "A label such as Br1 counts that element's sites, in the structure's order.", "The formation energy is relative to bcc Rb, bcc Li, V's fitted energy and solid Br₂.", "Its gap is called direct or indirect in the zone of the magnetic cell, which is twice as large as the crystal's primitive cell and folds its bands.", "In our tests on five chlorides and bromides, the gap in r²SCAN with a U was up to 1.5 eV too narrow.", "r²SCAN+U+rVV10 can choose the wrong magnetic order, or give one to a crystal that really has none.", "With a U, an order of the d orbitals can distort a crystal far more than it really does."], "caution": "Some of these results are doubtful; see the notes after them.", "values": {"formation_energy_eV_per_atom": -1.605, "energy_above_hull_meV_per_atom": 0, "band_gap_eV": 1.55, "gap_is_direct": false, "least_direct_gap_eV": 1.59, "density_g_per_cm3": 4.02, "volume_Å3_per_atom": 29.26, "magnetic_order": "antiferromagnetic", "kind_of_order_is_decided_in_this_method": true, "net_moment_μB_per_formula_unit": 0.0, "dimensions_of_bonding": 3, "is_polar": false, "nearest_neighbours_Å": {"V–Br": 2.55, "Li–Br": 2.66, "Rb–Br": 3.58}, "neighbours": {"Rb": "12 Br at 3.58 to 4.10 Å [RbBr₁₂ anticuboctahedron]", "Li": "6 Br at 2.66 Å [LiBr₆ octahedron, angles 85 to 95°]", "V": "6 Br (4 at 2.55 and 2 at 2.57 Å) [VBr₆ octahedron]", "Br1": "1 V at 2.57 Å, 1 Li at 2.66 Å and 4 Rb (3 at 3.67 and 1 at 3.92 Å)", "Br2": "1 V at 2.55 Å, 1 Li at 2.66 Å and 4 Rb at 3.58 to 4.10 Å"}, "shortest_distances_of_other_pairs_Å": {"Li–V": 3.16}, "lowest_mixture_of_other_formulas": [{"formula": "Rb3V2Br9", "space_group": "P6_3/mmc", "share_of_atoms": 0.7, "formation_energy_eV_per_atom": -1.499, "structure_is_from": "the Materials Project"}, {"formula": "LiBr", "space_group": "Fm-3m", "share_of_atoms": 0.15, "formation_energy_eV_per_atom": -1.736, "structure_is_from": "the Materials Project"}, {"formula": "Rb2LiBr3", "space_group": "Pnma", "share_of_atoms": 0.15, "formation_energy_eV_per_atom": -1.908, "structure_is_from": "Alexandria"}], "energy_above_that_mixture_meV_per_atom": -10}, "structure": {"cell": {"a": 12.657, "b": 7.33, "c": 6.323, "beta": 94.07}, "sites": [["Rb", "4i", 0.3307, 0, 0.2603], ["Li", "2a", 0, 0, 0], ["V", "2c", 0, 0, 0.5], ["Br", "4i", 0.1646, 0, 0.7613], ["Br", "8j", 0.0812, 0.2452, 0.2766]], "relaxed_in": "r²SCAN+U+rVV10 (U = 1 eV on V)", "before_relaxation": {"source": "a calculated one, made by putting other elements into a structure from the Materials Project or the Crystallography Open Database and relaxing it with the learned potential PET-OMat", "space_group": "P-3m1", "cell": {"a": 7.556, "c": 6.477}, "sites": [["Rb", "2d", "1/3", "2/3", 0.2793], ["Li", "1a", 0, 0, 0], ["V", "1b", 0, 0, 0.5], ["Br", "6i", 0.1589, 0.8411, 0.7324]]}}, "notes_on_the_results": {"notes": ["The crystal's relaxation began in space group P-3m1 with 10 atoms in the primitive cell, and didn't keep that symmetry.", "Through its 6 Br, Li shares faces with 2 V. Through its 6 Br, V shares faces with 2 Li. That count leaves out Rb.", "Another structure of this formula, one built by analogy with a form of Rb₂LiVCl₆, in space group P-3m1, is level with the crystal, and has nearly the same volume.", "Occupations of the d shells' natural orbitals, out of 1 for each spin, with U = 1 eV on V: V, majority 1.00 × 2, 0.33, 0.30, 0.14 and minority 0.25, 0.24, 0.09, 0.07, 0.06.", "The electrons with a U may settle in several states, and this is the lowest that a search found in this cell. The orbitals with a U have less symmetry than the starting structure, and the atoms were free to follow."]}, "run_times": {"relaxation_and_ground_state": ["r²SCAN+U+rVV10 single point (10 atoms, 36 k-points, spin-polarised): 64 s on 4 vCPUs (Intel Xeon).", "r²SCAN+U+rVV10 search for the lowest filling of the orbitals, 3 runs (spin-polarised, light settings): from 78 s (20 atoms, 6 k-points) to 5.0 min (10 atoms, 8 k-points) on 4 vCPUs (Intel Xeon), summing to 8.9 min.", "r²SCAN+U+rVV10 single point, 12 runs (10 atoms): from 14 s (36 k-points, light settings) to 50 s (36 k-points, spin-polarised) on 4 vCPUs (Intel Xeon), summing to 5.3 min.", "r²SCAN+U+rVV10 single point, 10 runs (spin-polarised): from 5 s (20 atoms, 12 k-points, light settings) to 62 s (20 atoms, 72 k-points) on 16 vCPUs, summing to 3.4 min.", "r²SCAN+U+rVV10 relaxation, 3 runs (10 atoms, 36 k-points, spin-polarised): from 17 s (7 steps) to 25 s (3 steps) on 16 vCPUs (Intel Xeon), summing to 63 s.", "r²SCAN+U+rVV10 single point with band energies, 3 runs (20 atoms, 72 k-points, spin-polarised): from 25 s (bands at 15 k-points) to 77 s (bands at 59 k-points) on 16 vCPUs (Intel Xeon), summing to 2.6 min.", "Together these used 2.9 vCPU-hours."]}}